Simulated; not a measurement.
{"material": "rutile TiO₂, as a (111) film strained 50% of the way to the lattice of WO₂", "wanted": "its permittivity, soft modes and gap, as a capacitor's dielectric", "series": ["rutile TiO₂, as a (hkl) film strained 50% of the way to the lattice of WO₂: the film's plane changes", "rutile TiO₂, as a (111) film strained 50% of the way to the lattice of an electrode: the electrode changes", "rutile TiO₂, as a (111) film strained towards the lattice of WO₂: the share of the misfit changes"], "method": "Plane-wave PAW DFT in VASP 6.6.1 (a patched build, r10), at 0 K and without spin, in a neutral periodic cell, Ti₈O₁₆. It has a cutoff of 600 eV, mostly the GW potentials, a correction for Pulay stress, and 16 k-points, moved a quarter of a step off Γ. The learned potential PET-MAD searched for distortions from 33 shaken starts, and PBEsol relaxed its lowest 2 minima and went on from the lowest. Each functional relaxed the atoms and the lattice itself, and went on downhill wherever a vibration at Γ was unstable, alone or with a strain, whose stiffness was taken from the learned potential. So only distortions with this cell's period were tried. The film is a bulk cell with no surfaces, which can stretch and shear out of its plane. Its strain is counted from the stress-free cell's lattice in the same functional, made tetragonal at its own volume, and is positive in tension. The electrode gives only its lattice, which is relaxed in that functional without spin, in a cell that lets its W atoms pair. The misfit is between the two crystals' lattices, each averaged to its ideal phase's symmetry. Force constants are by central differences: along all 69 directions in PBEsol, and along the soft and polar ones (11 in r²SCAN+rVV10 and 11 in the LDA) in the others, with PBEsol's between the rest. Optical permittivities and Born charges are by perturbation theory, which VASP doesn't have for meta-GGAs. So each permittivity that is labelled r²SCAN+rVV10 has that functional's structure and forces, but PBEsol's optical part and Born charges on that structure. For fields of 1 MV/cm, the atoms are relaxed at fixed strain under the field's forces on their zero-field Born charges, with the symmetry that the field leaves. Gaps are on a finer mesh through Γ. A hybrid's is for the r²SCAN+rVV10 structure, as PBEsol's gap there plus the hybrid's change from it on a coarse mesh. The dielectric-dependent hybrid is PBE0 with its share of exact exchange set to 1 over PBEsol's mean optical permittivity there.", "definitions": "Permittivities are relative and at fixed strain, for one domain with classical ions at 0 K, and have no part from moving walls, hopping defects or carriers. a, b and c are the conventional axes of the ideal rutile structure, as this cell deforms them. Where it shears them, values along a, b and c are along the three perpendicular directions that lie nearest to them. A mean is a third of the trace. A numerical range is for every force constant being 0.1 eV/Å² stiffer or softer, and a permittivity is given as over a value where a direction that carries a dipole is too flat to resolve. The permittivity between two fields is the change in electric displacement over the change in field, each applied to the relaxed cell. An axis's soft mode is the lowest transverse vibration that gives at least a tenth of the ions' permittivity along it, or else the one that gives most. Where several give about a tenth, a slight change in the forces can change which that is. Even with no strain, a film's plane can split equal vibrations, and so their share. A negative frequency is an imaginary one. A polar distortion is one that allows a polarisation which the ions on their ideal sites wouldn't, and may be only a dopant's off-centring. Shifts are from the nearest ideal sites, less the anions' mean shift. Their polarisation has no part from the electrons, and includes that of the atoms that move around a dopant or vacancy, which isn't ferroelectricity. Space groups hold within 0.012 Å, and coordinations are Hoppe's effective ones. A cell's framework is the bonds of the cations on Ti's sites, up to 1.3 times each one's mean length. The cell counts as its phase while it keeps most of the ideal framework's bonds, gains few others, and keeps roughly its shape, so it may be tilted, distorted, or rebuilt around a dopant.", "known_errors": ["Against measurements, where the first method is judged by marks that were set beforehand. In these checks alone, a cell with any polar distortion counts as having a 1/ε of 0, since none of the measured crystals is ferroelectric.", "1/ε of rutile, anatase, SnO₂ and GeO₂ at room temperature, in r²SCAN+rVV10, PBEsol and the LDA: 7 values are off by a mean 27%, 31% and 21%, or with signs −23%, −31% and −19% (mark 20%). That misses.", "1/ε of rutile, titanates and BaZrO₃ under 50 K, in r²SCAN+rVV10, PBEsol and the LDA: 6 values are off by a mean 32%, 49% and 31%, or with signs −27%, −49% and −2.7% (mark 20%). That misses.", "1/ε between undoped oxides or their axes, in r²SCAN+rVV10, PBEsol and the LDA: 20 changes are off by 23%, 24% and 26% of their mean size (mark 50%); the sign is right in 20, 20 and 20 of 20 (mark 80%). That passes. Scored again afterwards, with each polar cell's own permittivity: 20 changes are off by 24%, 26% and 26% of their mean size; the sign is right in 20, 19 and 20 of 20.", "Anatase's soft mode under strain, with no measurement on strained rutile, in r²SCAN+rVV10, PBEsol and the LDA: 3 changes are off by 113%, 121% and 62% of their mean size (mark 50%); the sign is right in 3, 3 and 3 of 3 (mark 100%). That misses.", "SrTiO₃'s permittivity between ±1 MV/cm at room temperature, from a fit that is probably extrapolated, and which of two directions in rutile a field lowers more, in r²SCAN+rVV10, PBEsol and the LDA: 1 value is off by 39%, 54% and 17%, or with signs 39%, 54% and 17% (mark 30%); the sign is right in 1, 1 and 1 of 1 (mark 100%). That misses.", "Undoped oxides' soft modes at room temperature, in r²SCAN+rVV10, PBEsol and the LDA: 11 values are off by a mean 17%, 27% and 15%, or with signs −14%, −27% and −9% (mark 15%). That misses.", "Lattice constants from rutile to RuO₂, IrO₂ and SnO₂, in r²SCAN+rVV10, PBEsol and the LDA: 6 changes are off by 10%, 17% and 16% of their mean size (mark 20%); the sign is right in 6, 6 and 6 of 6 (mark 100%). That passes.", "Undoped oxides' lattice constants at room temperature, in r²SCAN+rVV10, PBEsol and the LDA: 12 values are off by a mean 0.2%, 0.3% and 1.2%, or with signs −0.2%, −0.3% and −1.2% (mark 0.5%). That passes.", "Undoped oxides' optical permittivity, which for the first method is PBEsol's on its structure, in r²SCAN+rVV10, PBEsol and the LDA: 7 values are off by a mean 15%, 16% and 15%, or with signs 15%, 16% and 15% (mark 10%). That misses.", "Undoped oxides' gaps, mostly optical ones, in HSE06, the dielectric-dependent hybrid, r²SCAN+rVV10, PBEsol and the LDA: 18 values are off by a mean 8%, 6%, 29%, 42% and 40%, or with signs −2.6%, 3.0%, −29%, −42% and −40% (mark 10%); 11 changes are off by 38%, 20%, 38%, 48% and 43% of their mean size (mark 50%); the sign is right in 10, 11, 10, 9 and 10 of 11 (mark 80%). That passes.", "Undoped rutile TiO₂ is much too soft here. Its permittivity in r²SCAN+rVV10 is about 270 along a and 440 along c, against a measured 90 and 167 at room temperature, and 115 and 251 at 4 K (Samara and Peercy). So it probably turns polar too readily with strain or dopants. In PBEsol even the stress-free crystal distorts, by its vibration at (½, ½, ¼), which the real one doesn't.", "A ferroelectric cell's permittivity is that of one frozen domain. So a dopant or strain that makes it more polar can lower it here, and yet raise it at room temperature, by bringing the Curie point nearer. No such permittivity has a check against measurements.", "A finer k-mesh moved a soft mode's force constant by up to 0.1 eV/Å² in rutile, anatase and SrTiO₃, which is about 3% of a permittivity of 100, and 30% of one of 1,000. Equivalent axes can differ by as much. Four cases were repeated whole on finer meshes, which moved their gaps by under 1%.", "In the first 63 repeats in Quantum ESPRESSO, with other potentials, PBEsol's 1/ε differed by a median 3%. Soft crystals differed more: KTaO₃'s permittivity was about 330 here and 2,500 there, and BaO's 109 and 75.", "The learned potential slightly favours polar forms. Of the first 135 cells that were searched again from another seed, two ended lower, by 1 and 4 meV per formula unit. "], "static_permittivity_normal_to_the_film": {"r²SCAN+rVV10": 164, "PBEsol": 208, "LDA": 162}, "static_permittivity_along_a_b_c": {"r²SCAN+rVV10": [108, 108, 233], "PBEsol": [121, 121, 312], "LDA": [96.6, 96.6, 243]}, "mean_static_permittivity": {"r²SCAN+rVV10": 150, "PBEsol": 184, "LDA": 146}, "principal_static_permittivities": {"r²SCAN+rVV10": [99.5, 115, 236], "PBEsol": [91.4, 144, 317], "LDA": [91.8, 99.1, 246]}, "optical_permittivity_along_a_b_c": {"PBEsol on the r²SCAN+rVV10 structure": [6.79, 6.79, 8.5], "PBEsol": [6.72, 6.72, 8.46], "LDA": [6.87, 6.87, 8.58]}, "normal to the film": {"static_permittivity's_numerical_range": {"r²SCAN+rVV10": [155, 173], "PBEsol": [193, 227], "LDA": [153, 173]}, "permittivity_between_fields_of_±1_MV_per_cm": {"r²SCAN+rVV10": 155, "PBEsol": 188, "LDA": 154}, "polarisation_gained_in_each_field_uC_per_cm2": {"r²SCAN+rVV10": [13.59, 13.59], "PBEsol": [16.52, 16.52], "LDA": [13.55, 13.55]}, "energy_stored_in_each_field_J_per_cm3": {"r²SCAN+rVV10": [6.57, 6.57], "PBEsol": [7.85, 7.85], "LDA": [6.59, 6.59]}}, "soft_mode_along_a_b_c_per_cm": {"r²SCAN+rVV10": [105, 105, 87], "PBEsol": [106, 106, 59], "LDA": [113, 113, 92]}, "its_share_of_the_ions'_permittivity": {"r²SCAN+rVV10": [0.27, 0.27, 0.4], "PBEsol": [0.21, 0.21, 0.14], "LDA": [0.24, 0.24, 0.41]}, "the_cell's_lowest_and_highest_optical_vibration_per_cm": {"PBEsol": [51, 781]}, "gap_eV": {"r²SCAN+rVV10": 2.32, "PBEsol": 1.97, "LDA": 1.93, "HSE06": 3.5, "dielectric-dependent hybrid": 3.19}, "dielectric-dependent_hybrid's_share_of_exact_exchange": 0.136, "space_group": {"r²SCAN+rVV10": "C2/c", "PBEsol": "C2/c", "LDA": "C2/c"}, "a_b_c_A": {"r²SCAN+rVV10": [4.664, 4.664, 2.936], "PBEsol": [4.67, 4.67, 2.926], "LDA": [4.635, 4.635, 2.903]}, "angles_deg": {"r²SCAN+rVV10": [90.5, 90.5, 91.8], "PBEsol": [90.5, 90.5, 91.8], "LDA": [90.6, 90.6, 91.8]}, "volume_per_formula_unit_A3": {"r²SCAN+rVV10": 31.91, "PBEsol": 31.89, "LDA": 31.15}, "mean_polar_shift_of_Ti_along_a_b_c_A": {"r²SCAN+rVV10": [0.0, 0.0, 0.0], "PBEsol": [0.0, 0.0, 0.0], "LDA": [0.0, 0.0, 0.0]}, "as_a_film": {"normal_along_a_b_c": [0.47, 0.47, 0.74], "electrode's_a_c_A": {"r²SCAN+rVV10": [4.887, 2.772], "PBEsol": [4.89, 2.769], "LDA": [4.86, 2.755]}, "strain_of_a_c_that_sets_the_plane_percent": {"r²SCAN+rVV10": [3.31, -3.03], "PBEsol": [3.23, -2.9], "LDA": [3.38, -2.81]}, "mean_stress_in_the_plane_GPa": {"r²SCAN+rVV10": 5.5, "PBEsol": 4.8, "LDA": 6.2}, "energy_over_the_stress-free_cell_meV_per_formula_unit": {"r²SCAN+rVV10": 31.7, "PBEsol": 25.3, "LDA": 37.0}}, "what_explains_them_in_r²SCAN+rVV10": {"by_element": {"Ti": {"mean_bond_A": 1.95, "shortest_bond_A": 1.852, "coordination": 5.6, "largest_shift_A": 0.17, "mean_PBEsol_born_charge_along_a_b_c_e": [5.76, 5.76, 7.46]}, "O": {"largest_shift_A": 0.02, "mean_PBEsol_born_charge_along_a_b_c_e": [-2.88, -2.88, -3.73]}}, "framework's_bonds": {"ideal": 48, "lost": 0, "new": 0}, "valence_edge": {"over_the_mean_potential_at_the_oxygen_cores_eV": 122.71, "elements'_shares": {"O": 0.96}}, "conduction_edge": {"over_the_mean_potential_at_the_oxygen_cores_eV": 125.02, "elements'_shares": {"Ti": 0.96}}}, "changes": {"from": "rutile TiO₂, as a (111) film at 0% biaxial strain", "1000 over the static permittivity normal to the film": {"r²SCAN+rVV10": 3.3, "PBEsol": 3.1, "LDA": 2.5, "methods_agree_on_the_sign": "yes"}, "1000 over the mean static permittivity": {"r²SCAN+rVV10": 3.6, "PBEsol": 3.3, "LDA": 2.8, "methods_agree_on_the_sign": "yes"}, "the permittivity between fields of ±1 MV/cm normal to the film": {"r²SCAN+rVV10": -99.0, "PBEsol": -147.0, "LDA": -66.0, "methods_agree_on_the_sign": "yes"}, "the gap, in eV": {"r²SCAN+rVV10": 0.11, "PBEsol": 0.1, "LDA": 0.09, "HSE06": 0.1, "dielectric-dependent hybrid": 0.19, "methods_agree_on_the_sign": "yes"}}, "r²SCAN+rVV10_structure": {"cell_A": [[4.59, 4.59, 0.146], [4.736, -4.736, 0.0], [-4.517, 0.219, -5.941]], "fractional_positions": {"Ti": "0.3748 0.8507 0.7498; 0.1252 0.6493 0.2502; 0.8748 0.3991 0.7498; 0.2500 0.2500 0.5000; 0.6252 0.1009 0.2502; 0.0000 0.0254 0.0000; 0.7500 0.7500 0.5000; 0.5000 0.4746 0.0000", "O": "0.3746 0.1816 0.7490; 0.3741 0.5683 0.7485; 0.0559 0.7502 0.5013; 0.4441 0.7498 0.4987; 0.1254 0.3184 0.2510; 0.1259 0.9317 0.2515; 0.1939 0.5015 0.9987; 0.8746 0.0675 0.7490; 0.8741 0.6802 0.7485; 0.5559 0.2511 0.5013; 0.9441 0.2489 0.4987; 0.6254 0.4325 0.2510; 0.3061 0.9985 0.0013; 0.6939 0.9972 0.9987; 0.6259 0.8198 0.2515; 0.8061 0.5028 0.0013"}}, "run_times": ["a search with the learned potential PET-MAD, 3 runs (12 to 24 atoms): 47 to 86 s each on 16 vCPUs (AMD EPYC).", "PBEsol relaxation in VASP, 8 runs (12 to 24 atoms): 135 to 577 s each on 16 vCPUs (AMD EPYC, Intel Xeon).", "PBEsol forces on displaced atoms in VASP, 12 runs (24 atoms): 512 to 1,218 s each on 16 vCPUs (AMD EPYC, Intel Xeon).", "r²SCAN+rVV10 relaxation in VASP, 3 runs (12 to 24 atoms): 807 to 1,492 s each on 16 vCPUs (AMD EPYC).", "PBEsol permittivity and Born charges by perturbation theory in VASP, 3 runs (24 atoms): 1,183 to 1,291 s each on 16 vCPUs (AMD EPYC).", "r²SCAN+rVV10 forces on displaced atoms in VASP, 6 runs (24 atoms): 433 to 796 s each on 16 vCPUs (AMD EPYC, Intel Xeon).", "r²SCAN+rVV10 relaxation under constant forces in VASP, 2 runs (24 atoms): 1,506 to 1,811 s each on 16 vCPUs (AMD EPYC).", "r²SCAN+rVV10 levels on a fine mesh in VASP (24 atoms): 499 s on 16 vCPUs (AMD EPYC).", "PBEsol relaxation under constant forces in VASP (24 atoms): 376 s on 16 vCPUs (AMD EPYC).", "PBEsol levels on a fine mesh in VASP, 3 runs (24 atoms): 152 to 295 s each on 16 vCPUs (AMD EPYC, Intel Xeon).", "LDA relaxation in VASP, 3 runs (12 to 24 atoms): 192 to 877 s each on 16 vCPUs (AMD EPYC, Intel Xeon).", "LDA forces on displaced atoms in VASP, 2 runs (24 atoms): 286 to 982 s each on 16 vCPUs (AMD EPYC, Intel Xeon).", "LDA permittivity and Born charges by perturbation theory in VASP (24 atoms): 969 s on 16 vCPUs (AMD EPYC).", "LDA relaxation under constant forces in VASP (24 atoms): 439 s on 16 vCPUs (AMD EPYC).", "LDA levels on a fine mesh in VASP (24 atoms): 268 s on 16 vCPUs (AMD EPYC).", "HSE06 single point in VASP, 2 runs (24 atoms): 508 to 667 s each on 32 vCPUs (AMD EPYC, Intel Xeon).", "dielectric-dependent hybrid single point in VASP (24 atoms): 462 s on 32 vCPUs (AMD EPYC)."]}